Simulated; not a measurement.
{"step": "SiHI* → SiH* + I*", "face": "δ-Ni₂Si(100)", "about": "Part of a network of reactions for the thermal atomic layer deposition of Ni2Si on itself. The slab was cut from the crystal at rev-vdW-DF2's lattice (a = 5.016, b = 3.715, c = 7.040 Å), and is 6.9 Å thick, with its lowest 44% of atoms held and Ni outermost. In rev-vdW-DF2 it had the lowest surface energy, by only 1 to 3%, of 57 endings of 9 low-index faces that aren't polar, each in its smallest cell, at chemical potentials midway between those of the film's equilibria with its two neighbouring solids. In rev-vdW-DF2's tests of this slab with Cl, CO and an adatom, a finer k-mesh than the energies' moved an energy of adsorption by up to 0.007 eV (0.5%), a wider cell (where the site was the same) by 0.009 eV (0.7%), and more held layers by 0.07 eV (5.0%), where the percentages are of those energies' mean size. The film is taken to be this form of the crystal, though it may grow in another, or be amorphous.", "method": "Plane-wave PAW DFT in our DFT code. rev-vdW-DF2 made the structures and vibrations, from starts that learned potentials proposed, and r²SCAN+rVV10, optB88-vdW and RPBE are single points on those structures. optB88-vdW is close kin to rev-vdW-DF2, so their agreement shows little, and RPBE has no dispersion, so it binds large fragments too weakly. A star marks what is adsorbed. Each fragment is alone in its cell on a clean face, where a film that grows is crowded and rough. Energies are electronic, with no zero-point energy unless they say so. The slab is Ni48Si24, with its lowest 32 atoms held, in a cell of 1.05 nm² by 22.5 Å, with a dipole correction. Its k-mesh is 2×2 shifted for structures and 3×3 for energies, which are extrapolated from a Gaussian smearing of 0.2 eV. Each energy had a search for lower electronic states. rev-vdW-DF2's also tested for a magnet, and the other methods have spin only where it found one. Wavenumbers are with the slab held still, so by the reduced mass the stretch of a bond to one of its atoms is too low, by up to about half where that atom is much the lighter. Reactants and products are each at their lowest found, and apart, from runs that aren't among those timed here. Atoms count as bonded within 1.22 times the sum of their covalent radii plus 0.1 Å, and hollows of different stacking aren't told apart.", "search": "The learned potential PET-MAD began 18 scans and 40 guesses with the bonds half made, and refined the lowest, which it also tried at 24 other places. Another learned potential climbed from 32 copies of the lowest tops. DFT tried 3 of the lowest paths, and a lower one may exist. Moves between sites and conformers are taken to be faster than the step. One calculator jumped between all these structures, which is the likely cause of any warning on its trajectory's energy.", "known_errors": ["Against 15 barriers of small molecules on Ru, Rh, Ir and NiAl, derived from measurements (three are those of functionals that match molecular beams, one of them RPBE), the mean absolute error was 0.41 eV (46% of the mean size) in rev-vdW-DF2, 0.50 (55%) in r²SCAN+rVV10, 0.35 (39%) in optB88-vdW and 0.16 (18%) in RPBE. On average rev-vdW-DF2 put the 7 from the gas 0.56 eV (77%) too low, the 5 splittings on the surface 0.29 eV (31%) too low and the 3 recombinations 0.28 eV (22%) too high. In rev-vdW-DF2, 29 differences between them of over 0.2 eV (0.87 on average) were 58% off, and 86% had the right sign. So rev-vdW-DF2 missed our pass mark (0.2 eV and 25%, with differences under 50% off and 85% right in sign). RPBE met it. Trends between faces are barely tested. No measured case had a halogen, a precursor or a large ligand, or was on Mo or a silicide.", "A random 162 steps were searched again on PET-MAD alone, about three times as hard and from another seed. In rev-vdW-DF2 its top was over 0.1 eV lower (about 14% of a typical barrier) in 24, and that much higher in 11. Only 10 of the lower ones were converged saddles that lead to the products, and those were at most 0.5 eV lower.", "As a test of the program alone, VASP made r²SCAN+rVV10 single points on the same structures for 1099 steps of smaller fragments without spin. Its barriers differed from our DFT code's by a mean 0.004 eV (0.6% of their mean size), and by at most 0.03."], "outcome": "The top is a saddle that was converged on DFT's forces, with a negative curvature along its mode. DFT relaxations from its two sides gave the structures before and after it. Those could stop at 0.05 eV/Å, so either may be a shelf and no true minimum.", "top_above_the_reactants_eV": {"rev-vdW-DF2": 0.36, "r²SCAN+rVV10": 0.39, "optB88-vdW": 0.36, "RPBE": 0.41, "range": "0.05 eV, 13% of their mean size (0.03 eV without RPBE)"}, "reaction_energy_eV": {"rev-vdW-DF2": -0.4, "r²SCAN+rVV10": -0.48, "optB88-vdW": -0.4, "RPBE": -0.45, "range": "0.08 eV, 18% of their mean size (0.08 eV without RPBE)", "signs": "agree"}, "rates": {"about": "By transition-state theory, at kT/h over the highest in free energy of the top and the two sides, with no tunnelling, diffusion or count of equivalent paths. Where two fragments meet, a constant is per site, and is to be multiplied by both coverages. The adsorbate's atoms vibrate harmonically on a rigid slab, with imaginary modes and those under 50 cm⁻¹ raised to that, which understates the entropy of what is loosely bound.", "°C": [200, 300, 400], "forward": {"rev-vdW-DF2_zero_point_change_to_the_top_eV": -0.03, "rev-vdW-DF2_prefactor_over_the_top_at_300_°C_per_s": "2.2e+12", "log10_rate_constant_per_s": {"rev-vdW-DF2": [8.7, 9.4, 9.8], "r²SCAN+rVV10": [8.4, 9.1, 9.6], "optB88-vdW": [8.8, 9.4, 9.9], "RPBE": [8.2, 8.9, 9.4], "range": [0.6, 0.5, 0.5], "range_without_RPBE": [0.4, 0.3, 0.3]}}, "backward": {"rev-vdW-DF2_zero_point_change_to_the_top_eV": -0.03, "rev-vdW-DF2_prefactor_over_the_top_at_300_°C_per_s": "4.4e+12", "log10_rate_constant_per_s": {"rev-vdW-DF2": [4.9, 6.3, 7.2], "r²SCAN+rVV10": [3.7, 5.2, 6.4], "optB88-vdW": [5.0, 6.3, 7.3], "RPBE": [3.8, 5.4, 6.5], "range": [1.3, 1.1, 0.9], "range_without_RPBE": [1.3, 1.1, 0.9]}}}, "in_rev-vdW-DF2": {"apart": {"SiHI*": "Si to 3 Ni and 1 Si; I to 2 Ni", "I*": "I to 2 Ni", "SiH*": "Si to 4 Ni and 3 Si"}, "along_the_path": {"before": {"eV_against_the_top_on_the_structures_mesh": -0.11, "parting_Si1–I3_Å": 2.86, "bonded": "Si to 3 Ni and 1 Si; H to 1 Ni; I to 1 Ni and 1 Si"}, "top": {"eV_against_the_top_on_the_structures_mesh": 0.0, "parting_Si1–I3_Å": 4.03, "bonded": "Si to 3 Ni and 1 Si; H to 1 Ni; I to 1 Ni"}, "after": {"eV_against_the_top_on_the_structures_mesh": -0.41, "parting_Si1–I3_Å": 5.8, "bonded": "Si to 3 Ni and 1 Si; H to 1 Ni; I to 2 Ni"}}, "at_the_top": {"bonds_to_the_slab_Å": {"Si1–Ni(s)": [2.19, 2.23, 2.61], "Si1–Si(s)": [2.62], "H2–Ni(s)": [1.58], "I3–Ni(s)": [2.52]}, "own_bonds_Å": {"Si1–H2": 1.71}, "bader_charge_e": 0.02, "bader_charges_e": {"Si1": 0.71, "H2": -0.4, "I3": -0.29}, "work_function_eV": {"clean": 4.95, "with_it": 5.2}, "d_band_centre_of_the_bonded_atoms_when_clean_eV": -1.55, "largest_move_of_a_slab_atom_Å": 0.26, "wavenumbers_cm-1": "29i 20 85 119 235 291 341 941 1531", "structure_Å": "Si1 0.00 0.00 1.19; H2 1.48 -0.74 1.60; I3 -1.43 -3.67 2.01; Ni(s) -0.43 -0.51 -1.34; Si(s) 1.15 1.18 -0.86; Ni(s) -1.10 1.51 0.04; Ni(s) 1.61 -1.05 0.06; Ni(s) -1.48 -4.30 -0.43"}}, "run_times": ["a search for a fragment's poses with the learned potential PET-MAD (75 atoms): 141 s on 16 vCPUs (AMD EPYC).", "a search for a step's saddles with the learned potential PET-MAD (75 atoms): 468 s on 16 vCPUs (AMD EPYC).", "rev-vdW-DF2 search for a saddle and its ends in our DFT code, with the learned potential PET-MAD choosing the steps, 2 runs (75 atoms): 294 to 744 s each on 16 vCPUs (AMD EPYC).", "rev-vdW-DF2 relaxation of a slab in our DFT code (72 atoms): 23 s on 16 vCPUs (AMD EPYC).", "rev-vdW-DF2 single point on a slab in our DFT code, with a search for lower electronic states, 3 runs (72 to 75 atoms): 21 to 439 s each on 16 vCPUs (AMD EPYC).", "r²SCAN+rVV10 single point on a slab in our DFT code, with a search for lower electronic states, 2 runs (72 to 75 atoms): 89 to 111 s each on 16 vCPUs (AMD EPYC).", "optB88-vdW single point on a slab in our DFT code, with a search for lower electronic states, 2 runs (72 to 75 atoms): 32 to 43 s each on 16 vCPUs (AMD EPYC).", "RPBE single point on a slab in our DFT code, with a search for lower electronic states, 2 runs (72 to 75 atoms): 26 to 115 s each on 16 vCPUs (AMD EPYC, Intel Xeon).", "searches for saddles and their ends with a learned potential, and not DFT (75 atoms): 13 s on one shared H100.", "rev-vdW-DF2 force constants of an adsorbate by finite differences in our DFT code (75 atoms): 224 s on 16 vCPUs (AMD EPYC)."]}